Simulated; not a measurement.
{"formula": "TlLuS2", "space_group": "R-3m", "property": "Seebeck coefficient against doping and temperature", "of": {"carriers": "holes"}, "method": {"name": "Boltzmann equation at a constant relaxation time, on r²SCAN's bands with spin–orbit coupling", "program": "The DFT code and BoltzTraP2 26.3.1", "known_error": "In our only tests with gaps over 1 eV in r²SCAN, on three oxides and TiCoSb, whose gaps reach 2.2 eV, it fell short of all 14 measured coefficients, typically by a third."}, "notes": ["BoltzTraP2 interpolated the bands from 209 k-points that symmetry leaves distinct, and misses further points near the edges by about 1 meV.", "Each mass is that of one parabolic band with as many holes and the same conductivity or Seebeck coefficient.", "The values without an axis are for grains of all orientations side by side.", "While one sign of carrier conducts, the coefficient depends on how the relaxation time changes with energy, and not on its length. The second set of values has scattering in proportion to the density of states, which in doped crystals missed measurements by more, nearly always falling short, and sometimes had the wrong sign.", "The highest power factor is sought among the dopings of 10¹⁷ to 10²¹ per cm³ that give the coefficient the carriers' own sign, and leave the Fermi level within 0.5 eV of the gap.", "Doping only moves the Fermi level in the static crystal's bands, which is crude at 10²¹ per cm³. Phonon drag and polarons are left out, and whether the crystal can be so doped or so heated isn't calculated.", "The remaining notes are on the crystal's structure and ground state.", "The gap in r²SCAN is typically 20 to 30% too narrow, by our tests.", "With spin–orbit coupling a gap in r²SCAN is usually too narrow, so it needn't be nearer the real one than the gap without."], "caution": "Some of these results are doubtful; see the notes after them.", "values": {"net_doping_per_cm3": [1e+18, 1e+19, 1e+20, 1e+21], "seebeck_coefficient_microvolt_per_K": {"300 K": [384, 195, 61, null], "600 K": [476, 282, 115, null], "900 K": [532, 337, 158, null]}, "seebeck_coefficient_with_scattering_by_density_of_states_microvolt_per_K": {"300 K": [332, 150, 33, null], "600 K": [421, 228, 70, null], "900 K": [474, 278, 103, null]}, "seebeck_coefficient_by_axis_microvolt_per_K": {"a": {"300 K": [387, 199, 65, null], "600 K": [483, 289, 122, null], "900 K": [542, 347, 169, null]}, "c": {"300 K": [382, 193, 58, null], "600 K": [472, 277, 110, null], "900 K": [526, 330, 150, null]}}, "conductivity_over_relaxation_time_1e18_per_ohm_m_s": {"300 K": [0.077, 0.76, 6.7, null], "600 K": [0.071, 0.71, 6.4, null], "900 K": [0.066, 0.66, 6.1, null]}, "conductivity_over_relaxation_time_by_axis_1e18_per_ohm_m_s": {"a": {"300 K": [0.041, 0.4, 3.8, null], "600 K": [0.039, 0.39, 3.7, null], "900 K": [0.038, 0.38, 3.7, null]}, "c": {"300 K": [0.15, 1.5, 12, null], "600 K": [0.14, 1.3, 12, null], "900 K": [0.12, 1.2, 11, null]}}, "undoped_seebeck_coefficient_microvolt_per_K": {"900 K": 232}, "undoped_seebeck_coefficient_with_scattering_by_density_of_states_microvolt_per_K": {"900 K": 674}, "undoped_seebeck_coefficient_by_axis_microvolt_per_K": {"a": {"900 K": 5}, "c": {"900 K": 430}}, "undoped_conductivity_over_relaxation_time_1e18_per_ohm_m_s": {"900 K": 0.003}, "undoped_conductivity_over_relaxation_time_by_axis_1e18_per_ohm_m_s": {"a": {"900 K": 0.0021}, "c": {"900 K": 0.0048}}, "undoped_carriers_of_each_sign_per_cm3": {"900 K": 3e+16}, "fermi_level_below_the_valence_band_top_eV": {"300 K": [-0.05, 0.02, 0.17, null], "600 K": [-0.16, -0.03, 0.15, null], "900 K": [-0.29, -0.11, 0.12, null]}, "conductivity_mass_in_electron_masses": {"300 K": [0.36, 0.37, 0.42, null], "600 K": [0.39, 0.4, 0.44, null], "900 K": [0.43, 0.43, 0.46, null]}, "seebeck_mass_in_electron_masses": {"300 K": [0.42, 0.43, 0.45, null], "600 K": [0.44, 0.44, 0.46, null], "900 K": [0.45, 0.46, 0.47, null]}, "highest_power_factor_over_relaxation_time_1e10_W_per_m_K2_s": {"300 K": 3.2, "600 K": 8.6, "900 K": 15}, "doping_at_that_power_factor_per_cm3": {"300 K": 2e+19, "600 K": 7e+19, "900 K": 1e+20}, "seebeck_coefficient_at_that_power_factor_microvolt_per_K": {"300 K": 135, "600 K": 135, "900 K": 134}, "gap_of_these_bands_eV": 1.28}, "structure": {"cell": {"a": 3.924, "c": 22.548}, "sites": [["Tl", "3a", 0, 0, 0], ["Lu", "3b", 0, 0, 0.5], ["S", "6c", 0, 0, 0.2314]], "relaxed_in": "r²SCAN", "starting_structure": "a calculated one from the Materials Project"}, "ground_state": {"method": "r²SCAN", "program": "dft", "energy_above_hull_meV_per_atom": 0, "magnetic_order": "none"}, "notes_on_the_results": {"notes": ["The bands have a gap of 1.28 eV, against a gap of 1.44 eV without spin–orbit coupling.", "Within 0.3 eV of their top, the valence bands have maxima at the zone-boundary point k = (0, 0, 1.5) (one valley). Here k is in the reciprocal axes of the conventional cell. Valleys with a barrier of under 15 meV between them count as one.", "The undoped values hang on the gap, and the coefficient above all on the assumption that electrons and holes have the same relaxation time. At 900 K they hold only for a perfect crystal, since a real one's defects can outnumber so few carriers. At 300 and 600 K the gap is too wide for the sums to give them.", "A null Seebeck coefficient at one doping is where the Fermi level would lie over 0.5 eV beyond the gap, which wasn't calculated."]}, "run_times": {"this_property": ["r²SCAN+SOC single point with band energies, 3 runs (4 atoms, 100 k-points): from 8 s (bands at 12 k-points) to 11 s (bands at 50 k-points) on 4 vCPUs (AMD EPYC), summing to 29 s.", "r²SCAN+SOC single point with band energies (4 atoms, 100 k-points, bands at 125 k-points): 9 s on 16 vCPUs (AMD EPYC).", "BoltzTraP2, band interpolation and Boltzmann transport (4 atoms, 5 bands, 209 irreducible k-points): 11 s on 4 vCPUs (AMD EPYC).", "BoltzTraP2, band interpolation and search for valleys (4 atoms, 5 bands, 209 irreducible k-points): 10 s on 4 vCPUs (AMD EPYC).", "Together these used 5.7 vCPU-minutes."]}}